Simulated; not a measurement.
{"formula": "PbCo2F8", "space_group": "I-42m", "property": "relaxed structure and formation energy", "method": {"name": "r²SCAN+U (U = 2.3 eV on Co)", "program": "dft", "known_error": "On oxides and halides with a U in our tests, it missed measured formation enthalpies by 0.03 eV per atom and volumes by 1% on average. Its competing phases and elements may have used any of our builds. Put on one zero, their energies agreed within 0.13 meV per atom in nine of ten, but about one magnetic run in fifty ended in another state."}, "notes": ["The values with spin–orbit coupling rest on a further run, with no atom moved and the spins started along c. All the others leave it out. In our tests on four compounds of Pb, formation energies lay 0.12 eV per atom below measured enthalpies on average without the coupling, and 0.03 below with it.", "The hull is built from a list of measured and predicted phases of these elements, in the same method. Most of those were relaxed by a learned potential and then loosely by DFT, which in a few left the potential's cell as it was.", "The energies of the metals with a U, and of O₂, F₂ and Cl₂, each have a shift that is fitted to measured formation enthalpies.", "In our tests on fluorides of Cr and Co, the method favoured the metal's higher valence by about 0.2 eV per metal atom, which bears on the energy above the hull.", "A label such as F1 counts that element's sites, in the structure's order.", "The formation energy is relative to fcc Pb, Co's fitted energy and F₂'s fitted energy.", "Our list of phases has no other structure of this formula, so none was compared.", "In our tests on five chlorides and bromides, the gap in r²SCAN with a U was up to 1.5 eV too narrow. We have tested no fluoride, whose gap may be several eV too narrow.", "r²SCAN+U can choose the wrong magnetic order, or give one to a crystal that really has none."], "caution": "Some of these results are doubtful; see the notes after them.", "structure": {"cell": {"a": 4.794, "c": 12.549}, "sites": [["Pb", "2a", 0, 0, 0], ["Co", "4e", 0, 0, 0.3049], ["F", "8i", 0.1948, 0.1948, 0.4073], ["F", "8i", 0.2054, 0.2054, 0.1966]], "relaxed_in": "r²SCAN+U (U = 2.3 eV on Co)", "before_relaxation": {"source": "a calculated one from the Open Quantum Materials Database", "space_group": "I-4", "cell": {"a": 4.775, "c": 11.349}, "sites": [["Pb", "2a", 0, 0, 0], ["Co", "4e", 0, 0, 0.3089], ["F", "8g", 0.1661, 0.2287, 0.421], ["F", "8g", 0.1895, 0.7828, 0.8135]]}}, "values": {"formation_energy_eV_per_atom": -2.244, "energy_above_hull_meV_per_atom": 25, "band_gap_eV": 1.68, "gap_is_direct": false, "least_direct_gap_eV": 1.84, "density_g_per_cm3": 5.49, "volume_Å3_per_atom": 13.11, "magnetic_order": "antiferromagnetic", "kind_of_order_is_decided_in_this_method": true, "net_moment_μB_per_formula_unit": 0.0, "formation_energy_with_spin_orbit_eV_per_atom": -2.208, "band_gap_with_spin_orbit_eV": 1.65, "dimensions_of_bonding": 3, "is_polar": false, "nearest_neighbours_Å": {"Co–F": 1.84, "Pb–F": 2.37}, "neighbours": {"Pb": "8 F (4 at 2.37 and 4 at 2.83 Å)", "Co": "6 F (2 at 1.84, 2 at 1.95 and 2 at 2.00 Å) [CoF₆ octahedron]", "F1": "1 Co at 1.84 Å and 1 Pb at 2.37 Å (Co–F–Pb 165°)", "F2": "2 Co at 1.95 and 2.00 Å (136° apart) and 1 Pb at 2.83 Å"}, "shortest_distances_of_other_pairs_Å": {"Co–Co": 3.66, "Pb–Co": 3.83}, "lowest_mixture_of_other_formulas": [{"formula": "PbCoF5", "space_group": "P2_12_12_1", "share_of_atoms": 0.636, "formation_energy_eV_per_atom": -2.349, "structure_is_by_analogy": true}, {"formula": "CoF3", "space_group": "C2/c", "share_of_atoms": 0.364, "formation_energy_eV_per_atom": -2.131}], "energy_above_that_mixture_meV_per_atom": 25}, "notes_on_the_results": {"notes": ["DFT reaches this structure both by itself and after a learned potential has taken the relaxation's first steps. No distortion of lower symmetry was looked for, except any that an order of spins or orbitals brings, so the crystal may be unstable against one.", "The crystal's relaxation began in space group I-4 with 11 atoms in the primitive cell, and ended within 0.03 Å of the higher symmetry of space group I-42m.", "Through its 8 F, Pb shares edges with 2 Co, and corners with 8 Co. Through its 6 F, Co shares an edge with 1 Pb, and corners with 4 Pb and 4 Co (Co–F–Co 136°).", "By learned potentials' estimate, a mixture with Pb₅Co₃F₁₉ (structure by analogy, space group Cc), which is large and not calculated here, lies about 8 meV per atom below the lowest calculated mixture of competing phases. That is too little for an estimate to count, so the energy above the hull may be too low. The estimate rests on a structure that a learned potential relaxed, and DFT didn't.", "Occupations of the d shells' natural orbitals, out of 1 for each spin, with U = 2.3 eV on Co: Co, majority 1.00 × 3, 0.99 × 2 and minority 1.00, 0.30, 0.22, 0.11 × 2.", "The electrons with a U may settle in several states, and this is the lowest that a search found in this cell.", "The band gap is indirect, from a point near k = (0.23, 0.23, 1) to Γ. The least direct gap lies at a point near k = (0.2, 0.2, 1). Here k is in the reciprocal axes of the conventional cell."]}, "run_times": {"relaxation_and_ground_state": ["The learned potential PET-OMat, first guess at the structure, which DFT may not use (11 atoms): 12 s on 4 vCPUs (AMD EPYC).", "r²SCAN+U single point, 24 runs: from 8 s (11 atoms, 36 k-points, light settings) to 99 s (11 atoms, 256 k-points, spin-polarised) on 4 vCPUs (Intel Xeon), summing to 13 min.", "r²SCAN+U single point (22 atoms, 72 k-points, spin-polarised, light settings): 15 s on 16 vCPUs (Intel Xeon).", "r²SCAN+U search for the lowest filling of the orbitals, 4 runs (11 atoms, 3×3×3 k-mesh, spin-polarised, light settings): 25 s to 7.6 min each on 4 vCPUs (Intel Xeon), summing to 18 min.", "r²SCAN+U relaxation, 4 runs (11 atoms, spin-polarised): from 12 s (147 k-points, 7 steps) to 23 s (75 k-points, 8 steps) on 16 vCPUs (Intel Xeon), summing to 74 s.", "r²SCAN+U relaxation, 2 runs (11 atoms): 17 s (36 k-points, spin-polarised, 2 steps) and 26 s (75 k-points, 8 steps) on 4 vCPUs (Intel Xeon).", "r²SCAN+U single point with band energies, 2 runs (11 atoms, 256 k-points, spin-polarised): 16 s (bands at 20 k-points) and 22 s (bands at 89 k-points) on 16 vCPUs (Intel Xeon).", "r²SCAN+U single point with band energies (11 atoms, 36 k-points, bands at 14 k-points, spin-polarised): 29 s on 4 vCPUs (Intel Xeon).", "r²SCAN+U+SOC single point with band energies (11 atoms, 36 k-points, bands at 14 k-points): 41 s on 4 vCPUs (Intel Xeon).", "Together these used 2.8 vCPU-hours."]}}